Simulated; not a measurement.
{"formula": "V", "space_group": "Fddd", "property": "Bader charges", "method": {"name": "r²SCAN, with Bader's analysis of the density", "program": "our DFT code", "known_error": "In our tests on over 100 crystals, our DFT code's and VASP's mean charges of an element differed by 0.01 e in the median, and by about 0.3 e at most, in perchlorates, where our DFT code's match a calculation with all the electrons."}, "notes": ["A Bader charge is not an oxidation state: in a salt it's usually smaller, and in an alloy it also counts how the atoms share the space.", "Our own script averages the atoms' charges, and gives any maximum of the density on a bond between two like atoms of a non-metal or metalloid to those atoms.", "Electrons between the atoms, as in an electride, count as an atom's unless the density has a maximum there."], "structure": {"origin_choice": 2, "cell": {"a": 2.414, "b": 4.984, "c": 8.924}, "sites": [["V", "8a", 0.125, 0.125, 0.125]], "relaxed_in": "r²SCAN", "starting_structure": "a calculated one from the Alexandria database"}, "values": {"mean_charges_e": {"V": 0.0}, "mean_basin_volumes_Å3": {"V": 13.4}}, "ground_state": {"method": "r²SCAN", "program": "our DFT code", "energy_above_hull_meV_per_atom": 96, "magnetic_order": "none"}, "notes_on_the_results": {"notes": ["The remaining notes are on the crystal's structure and ground state.", "The crystal lies 96 meV per atom above another structure of this formula, a measured one (COD 4302557) in space group Im-3m."]}, "run_times": {"this_property": ["Our DFT code, r²SCAN single point with Bader charges (2 atoms, 8,748 k-points): 20 s on 4 vCPUs (Intel Xeon)."]}}